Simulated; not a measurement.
{"formula": "RbCuHfSe2S", "space_group": "Cmcm", "property": "refractive index and optical absorption", "method": {"name": "r²SCAN by independent particles, moved to HSE06's gap, without excitons, local fields, phonons or spin–orbit coupling", "program": "dft", "known_error": "In our tests on 54 crystals with direct gaps over 1.2 eV, it missed the refractive index measured below the gap by 3% on average, while Abbe numbers were about a quarter too high, and absorption near the edge was often only half the measured."}, "notes": ["The onsets share the error of HSE06's gap. In our tests on nine compounds of Cu with an early transition metal, HSE06 was usually too wide, by 0.3 eV on average, and in two such oxides of Ag it was within 0.25.", "The remaining notes are on the crystal's structure and ground state.", "r²SCAN puts Cu's and Ag's filled d levels too high, so such a compound's gap is typically 0.6 to 1.1 eV too narrow, and can close."], "caution": "Some of these results are doubtful; see the notes after them.", "values": {"refractive_index_at_long_wavelengths": 2.67, "electronic_permittivity": 7.12, "refractive_index_at_589_nm": 2.97, "refractive_index_at_589_nm_by_polarisation": {"along a": 3.07, "along b": 2.65, "along c": 3.16}, "birefringence_at_long_wavelengths": 0.43, "birefringence_at_589_nm": 0.511, "abbe_number": null, "onset_of_direct_absorption_at_1_per_μm_eV": 1.4, "onset_above_band_gap_eV": 0.05, "onset_of_direct_absorption_at_10_per_μm_eV": 2.55, "direct_absorption_at_589_nm_per_μm": 4.0, "efficiency_of_an_ideal_solar_cell_0.5_μm_thick_by_direct_absorption_percent": 31.2}, "structure": {"cell": {"a": 3.844, "b": 15.109, "c": 9.923}, "sites": [["Rb", "4c", 0, 0.2626, 0.25], ["Cu", "4c", 0, 0.5333, 0.25], ["Hf", "4a", 0, 0, 0], ["Se", "8f", 0, 0.3791, 0.5478], ["S", "4c", 0, 0.9472, 0.25]], "relaxed_in": "r²SCAN", "starting_structure": "a calculated one from the Open Quantum Materials Database"}, "ground_state": {"method": "r²SCAN", "program": "dft", "energy_above_hull_meV_per_atom": 0, "magnetic_order": "none"}, "notes_on_the_results": {"notes": ["Every transition is moved up by 0.59 eV, which makes the least direct gap 1.36 eV, as in HSE06. That is also its band gap.", "The transition across r²SCAN's least direct gap, at Γ, is weak: its Kane energy 2|p|²/m is 0.20 eV, as a mean over polarisations (0.60 along a, 0.00 along b and 0.00 along c). The first transition at that point whose mean Kane energy is 1 eV or more lies 1.07 eV higher.", "Some polarisation reaches 1 per μm at 1.38 eV, and at 2.15 eV all of them do, a spread of 0.77 eV. By axis, it is first reached at 1.38 eV along a, 1.98 eV along b and 2.15 eV along c.", "Up to 8 eV, the mean ε₂, smoothed by 0.1 eV, has peaks of 12 at 3.5 eV and 7.6 at 6.3 eV.", "Light of 589 nm lies above the direct gap, so the index there is the real part of a complex one, which we haven't tested and which can change fast with the wavelength. The mean index rises by 0.3848 from 656 to 486 nm, for an Abbe number of 5.1, which doesn't count, since the crystal absorbs at or near those wavelengths.", "Sunlight (AM1.5G) offers 34.4 mA/cm² above the band gap of 1.36 eV, of which a film 500 nm thick on a mirror, with no reflection at its front, absorbs 32.0. With only the radiative loss of a perfect absorber with that gap, a film's efficiency would be 31.2%."]}, "run_times": {"this_property": ["HSE06 single point with band energies (12 atoms, 81 k-points, bands at 5 k-points): 39 s on 16 vCPUs (AMD EPYC).", "r²SCAN single point with independent-particle optics (12 atoms, 120 k-points, 60-point k-mesh for the optics, 156 bands, k·p interpolation between the k-points): 1.7 min on 4 vCPUs (AMD EPYC).", "r²SCAN single point with independent-particle optics (12 atoms, 120 k-points, 1 k-point for the optics, 29 empty bands): 35 s on 4 vCPUs (AMD EPYC).", "Together these used 19 vCPU-minutes."]}}